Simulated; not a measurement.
{"formula": "Ba2B5O9(OH)", "space_group": "P2_1/c", "property": "effective masses", "method": {"name": "r²SCAN without spin–orbit coupling or phonons, as the bare bands' conductivity masses, averaged over each edge's carriers at 300 K", "program": "The DFT code and BoltzTraP2 26.3.1", "known_error": "We have no test on bands as narrow as its holes', whose masses depend strongly on the functional, and whose real carriers often hop as small polarons, while in our tests the electrons' masses of 12 semiconductors were 8% off HSE06's."}, "notes": ["A carrier's mass is the harmonic mean over directions.", "The distance to the next band is the least at one k-point, among the states within 0.1 eV of the edge.", "A density-of-states mass gives the effective density of states at 300 K, and can lie under the conductivity mass where a band isn't parabolic.", "Coordinates of k are in the reciprocal axes of the conventional cell.", "The remaining notes are on the crystal's structure and ground state.", "The gap in r²SCAN is typically 20 to 30% too narrow, by our tests."], "structure": {"cell": {"a": 6.644, "b": 8.65, "c": 14.728, "beta": 93.51}, "sites": [["Ba", "4e", -0.0003, 0.1537, 0.3934], ["Ba", "4e", 0.4542, 0.5106, 0.7205], ["H", "4e", 0.0915, 0.0207, 0.0597], ["B", "4e", 0.0389, 0.172, 0.6909], ["B", "4e", 0.0623, 0.5458, 0.3244], ["B", "4e", 0.2916, 0.7353, 0.8895], ["B", "4e", 0.332, 0.1862, 0.5771], ["B", "4e", 0.4463, 0.6926, 0.0504], ["O", "4e", 0.0622, 0.1685, 0.2197], ["O", "4e", 0.0723, 0.541, 0.6129], ["O", "4e", 0.1324, 0.0659, 0.7573], ["O", "4e", 0.1426, 0.1516, 0.5994], ["O", "4e", 0.1712, 0.6302, 0.8317], ["O", "4e", 0.2384, 0.6051, 0.376], ["O", "4e", 0.2858, 0.6905, 0.9865], ["O", "4e", 0.3598, 0.194, 0.4844], ["O", "4e", 0.4253, 0.6903, 0.1396], ["O", "4e", 0.4898, 0.2153, 0.638]], "relaxed_in": "r²SCAN", "starting_structure": "a measured one from the Crystallography Open Database"}, "values": {"electron_mass_mₑ": 0.75, "electron_masses_by_direction_mₑ": {"along b": 0.6, "at 8° from the normal to the ab plane": 0.76, "at 8° from a": 0.98}, "electron_density_of_states_mass_mₑ": 0.74, "effective_density_of_conduction_states_at_300_K_per_cm3": 1.6e+19, "conduction_bottom_at": "Γ", "distance_to_the_next_conduction_band_eV": 0.29, "hole_mass_mₑ": 19, "hole_masses_by_direction_mₑ": {"along b": 15, "at 6° from c": 20, "at 6° from the normal to the bc plane": 24}, "hole_density_of_states_mass_mₑ": 16, "effective_density_of_valence_states_at_300_K_per_cm3": 1.6e+21, "valence_top_at": "near k = (0.33, 0.11, 0)", "distance_to_the_next_valence_band_eV": 0.0}, "ground_state": {"method": "r²SCAN", "program": "dft", "energy_above_hull_meV_per_atom": 0, "magnetic_order": "none"}, "run_times": {"this_property": ["r²SCAN single point with band energies, 7 runs (72 atoms, 12 k-points): from 11 s (bands at 1 k-point) to 2.6 min (bands at 320 k-points) on 16 vCPUs (AMD EPYC), summing to 9.9 min.", "BoltzTraP2, band interpolation and Boltzmann transport (72 atoms, 16 bands, 417 irreducible k-points): 12 s on 4 vCPUs (AMD EPYC).", "Together these used 2.7 vCPU-hours."]}}